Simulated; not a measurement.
{"material": "amorphous Ge₁₅Te₅₀Se₃₅", "nominal_atomic_percent": {"Ge": 15.0, "Se": 35.0, "Te": 50.0}, "how_its_cells_were_made": "A learned potential (a NEP) cooled 6 melts of about 100 atoms (starting temperature 1200 K) at 0.7 K/ps, under 0.3 GPa, and another, PET-MAD, annealed them. VASP, in r²SCAN+rVV10 without spin, then relaxed each glass's atoms and volume at 0 K. The melts were cooled under a load, which was chosen to bring six trial glasses near their measured densities. So fast a quench leaves more disorder than a real glass has, and the composition may really crystallise or unmix.", "cell": "Number 1 of 5. One cell's values scatter about the glass's.", "atoms_in_the_cell": {"Ge": 15, "Se": 35, "Te": 50}, "structure": {"method": "A learned potential's quench, last relaxed in r²SCAN+rVV10 by our DFT code.", "cubic_cell_side_angstrom": 14.976, "positions_angstrom": {"Ge": [[13.56, 11.39, 2.93], [6.12, 4.59, 10.68], [9.3, 4.95, 12.55], [2.78, 14.18, 6.5], [12.1, 13.55, 5.44], [9.02, 14.28, 3.66], [8.94, 13.85, 7.16], [14.58, 2.05, 10.35], [4.57, 2.4, 5.65], [13.88, 13.67, 11.67], [12.4, 12.33, 14.7], [11.58, 5.24, 6.47], [2.34, 1.72, 3.75], [11.91, 14.88, 8.89], [9.16, 4.7, 9.04]], "Se": [[6.33, 3.88, 6.27], [1.22, 13.82, 8.27], [12.71, 0.47, 6.74], [9.35, 2.61, 13.12], [12.48, 6.59, 8.2], [14.01, 12.16, 5.14], [13.1, 8.27, 5.23], [3.69, 9.41, 11.25], [12.22, 1.76, 10.3], [10.77, 5.31, 10.71], [9.57, 14.77, 9.24], [3.48, 12.1, 5.71], [0.58, 0.4, 11.76], [13.24, 10.58, 13.31], [7.74, 3.02, 9.94], [4.69, 1.52, 3.43], [4.74, 9.1, 6.22], [1.02, 1.57, 1.8], [11.41, 14.31, 3.31], [10.24, 3.47, 7.34], [13.39, 4.16, 5.35], [4.47, 0.72, 7.31], [8.61, 0.62, 5.63], [1.23, 14.95, 4.88], [14.02, 13.07, 1.31], [0.12, 11.83, 12.57], [6.87, 12.82, 7.64], [0.27, 9.77, 2.42], [14.71, 4.24, 11.27], [10.53, 6.0, 14.31], [2.46, 3.59, 5.29], [7.17, 5.99, 12.32], [5.33, 5.9, 8.91], [13.01, 12.89, 9.59], [10.49, 12.15, 6.48]], "Te": [[5.99, 13.95, 1.35], [5.45, 1.45, 12.89], [10.22, 8.52, 14.04], [8.35, 0.82, 1.67], [14.89, 8.16, 10.46], [11.01, 2.7, 0.1], [2.87, 13.32, 10.16], [14.71, 4.42, 0.63], [10.57, 8.38, 7.94], [7.24, 9.42, 5.55], [13.66, 7.75, 2.74], [14.1, 6.86, 14.44], [3.99, 6.82, 5.47], [1.74, 8.0, 14.59], [11.86, 14.34, 13.15], [7.31, 12.21, 3.29], [13.58, 2.45, 13.99], [6.1, 3.4, 0.02], [10.02, 6.66, 4.89], [0.55, 8.36, 6.22], [2.95, 0.92, 0.09], [4.0, 3.24, 11.35], [6.06, 12.77, 12.0], [3.12, 13.08, 14.94], [3.04, 7.41, 2.9], [10.45, 8.54, 10.92], [10.1, 11.78, 0.75], [11.76, 2.97, 3.79], [7.72, 3.59, 4.16], [3.0, 5.91, 13.18], [0.4, 5.05, 8.85], [14.91, 9.95, 8.34], [4.73, 10.49, 2.72], [2.97, 12.7, 3.0], [0.94, 2.34, 8.19], [6.31, 5.26, 2.51], [7.81, 6.82, 8.23], [7.86, 10.5, 8.03], [4.47, 9.91, 0.05], [7.61, 7.79, 2.43], [7.36, 8.93, 14.81], [2.56, 7.4, 10.08], [10.83, 5.29, 2.59], [7.6, 13.9, 14.01], [7.23, 10.28, 11.91], [11.19, 10.22, 2.78], [0.83, 5.91, 3.48], [4.18, 11.05, 9.35], [9.71, 11.21, 11.08], [3.49, 4.17, 0.37]]}}, "density": {"method": "The volume that VASP's r²SCAN+rVV10 gave after the learned potential's quench.", "known_error": "It was about 4% under the measured density in 32 chalcogenide glasses and films.", "g_per_cm3": 5.06}, "thermal_conductivity": {"method": "Calculated by the harmonic theory of Allen and Feldman, in r²SCAN+rVV10 without spin, by our plane-wave PAW DFT code. That relaxed the cell's atoms again at its volume, to 0.003 eV/Å, and found its force constants by perturbation theory, at 300 eV and Γ. They were interpolated to 4×4×4 wavevectors, with the long-ranged forces of the Born charges. A mode's diffusivity sums its couplings to the others by the heat flux, and we gave that sum's delta function a Gaussian's standard deviation of 0.3 meV, which is four spacings of the lower half of the modes. The modes have Bose–Einstein statistics, and the structure is frozen at every temperature. Anharmonicity, the long free paths of sound waves, any electrons' heat and a film's interfaces are left out.", "known_error": "It usually reads low, and it failed its check on changes. For about 35 chalcogenide glasses and films at room temperature, it gave a median of about 0.75 of the measured value, and 0.6 to 1.15 for eight in ten. Most bulk selenides read about 0.7, as did Ge₂Sb₂Te₅, the best-measured film, while one laboratory's films and two Te-rich glasses mostly read high. It followed the changes among bulk Ge–Ga–Se glasses, but among like tellurides it did worse than assuming none. Other temperatures are unchecked, and many such glasses soften or crystallise below 600 K.", "at_300_k_w_per_m_k": 0.121, "along_x_y_and_z_at_300_k_w_per_m_k": [0.106, 0.12, 0.137], "by_temperature_w_per_m_k": {"100 K": 0.114, "150 K": 0.118, "200 K": 0.12, "250 K": 0.121, "300 K": 0.121, "400 K": 0.122, "500 K": 0.122, "600 K": 0.122}}, "dielectric_response": {"method": "Perturbation theory in r²SCAN+rVV10 by our DFT code, on one shifted k-point, with the ions' part from the harmonic modes at Γ. One soft mode can dominate that part in a cell.", "known_error": "These weren't checked against measurements, and defect levels in a quenched cell's gap can inflate them. In 99 chalcogenide cells the electronic constant was a median 6% above that of a method in VASP, and the static one 9%. In this cell, the program warned that the k-points may be too few for this response.", "electronic_dielectric_constant": 11.7, "static_dielectric_constant": 21.1, "mean_born_charges_e": {"Ge": 2.36, "Se": -1.26, "Te": 0.17}}, "notes_on_the_results": {"remarks": ["One melt gave no relaxation. The relaxation stalled."]}, "run_times": ["r²SCAN+rVV10 relaxation, perturbation theory with a field and Allen–Feldman sums in our DFT code (100 atoms): 3,001 s on 16 vCPUs (AMD EPYC)."]}